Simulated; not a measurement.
{"formula": "Ag4TeSe2", "space_group": "P1", "property": "elastic stiffness", "method": {"name": "r²SCAN, from the stresses under strains of about 1% with the atoms relaxed, at 0 K", "program": "dft", "known_error": "In our tests of r²SCAN on semiconductors and insulators without moments, the bulk modulus was typically 6% from the measured one (167 crystals), and the shear modulus 4%, mostly too high (57)."}, "notes": ["The constants are the independent ones, in Voigt's notation, with x along a and y in the plane of a and b.", "The first three moduli are a polycrystal's, as Hill's means of Reuss's and Voigt's bounds, and they give the sound speeds and the Debye temperature. The hydrostatic bulk modulus is a single crystal's, in the limit of zero pressure. The minimum conductivity is Cahill's estimate of what vibrations alone would carry in the same solid fully disordered, at high temperature, and isn't the crystal's.", "An elastically stable crystal can still have unstable vibrations.", "The values leave out spin–orbit coupling.", "The remaining notes are on the crystal's structure and ground state.", "r²SCAN puts Cu's and Ag's filled d levels too high, so such a compound's gap is typically 0.6 to 1.1 eV too narrow, and can close."], "caution": "The crystal's structure or ground state is in some doubt; see the notes after the results.", "structure": {"cell": {"a": 6.46, "b": 6.595, "c": 8.946, "alpha": 114.91, "beta": 102.19, "gamma": 96.98}, "sites": [["Ag", "1a", 0, 0, 0], ["Ag", "1a", -0.0071, 0.1, 0.4292], ["Ag", "1a", -0.0212, 0.4931, 0.95], ["Ag", "1a", 0.07, 0.7106, 0.5234], ["Ag", "1a", 0.4442, 0.1371, 0.015], ["Ag", "1a", 0.5738, 0.6783, 0.8813], ["Ag", "1a", 0.2891, 0.5231, 0.2554], ["Ag", "1a", 0.6822, 0.3515, 0.5845], ["Te", "1a", 0.4405, 0.0752, 0.693], ["Te", "1a", 0.6134, 0.7846, 0.2157], ["Se", "1a", 0.138, 0.4796, 0.7135], ["Se", "1a", 0.3194, 0.1352, 0.2755], ["Se", "1a", 0.7409, 0.8278, 0.6916], ["Se", "1a", 0.8514, 0.4545, 0.1899]], "relaxed_in": "r²SCAN", "starting_structure": "a calculated one from the Alexandria database"}, "values": {"bulk_modulus_GPa": 39.6, "shear_modulus_GPa": 9.9, "young_modulus_GPa": 27.5, "poisson_ratio": 0.38, "elastically_stable": true, "elastic_constants_GPa": {"C11": 64.3, "C12": 35.5, "C13": 36.7, "C22": 41.4, "C23": 32.4, "C33": 64.0, "C44": 8.8, "C55": 15.3, "C66": 9.9, "C14": 0.4, "C15": 0.4, "C16": 2.0, "C24": -2.7, "C25": 2.2, "C26": -1.5, "C34": -6.0, "C35": 1.6, "C36": 5.0, "C45": 3.4, "C46": 0.5, "C56": -0.8}, "density_g_per_cm3": 7.25, "hydrostatic_bulk_modulus_GPa": 37.1, "bulk_modulus_bounds_GPa": [37.1, 42.1], "shear_modulus_bounds_GPa": [8.7, 11.1], "universal_anisotropy_index": 1.5, "bulk_over_shear_modulus": 3.99, "young_moduli_along_x_y_z_GPa": [29.4, 16.7, 30.2], "linear_compressibilities_along_x_y_z_per_TPa": [1.25, 18.8, 6.97], "longitudinal_sound_speed_km_per_s": 2.7, "transverse_sound_speed_km_per_s": 1.17, "mean_sound_speed_km_per_s": 1.32, "debye_temperature_K": 137, "minimum_lattice_thermal_conductivity_W_per_m_K": 0.34}, "ground_state": {"method": "r²SCAN", "program": "dft", "energy_above_hull_meV_per_atom": 38, "magnetic_order": "none"}, "notes_on_the_results": {"notes": ["The remaining notes are on the crystal's structure and ground state.", "The crystal's relaxation moved far from the starting structure."]}, "run_times": {"this_property": ["r²SCAN relaxation in a fixed cell for the elastic constants, 13 runs (14 atoms, 192 k-points): from 1.7 min (6 steps) to 4.1 min (7 steps) on 16 vCPUs, summing to 39 min.", "r²SCAN single point for the elastic constants (14 atoms, 192 k-points): 39 s on 16 vCPUs (AMD EPYC).", "Together these used 11 vCPU-hours."]}}